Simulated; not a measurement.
{"formula": "LiTaO3", "space_group": "R3c", "property": "sound speeds, the Debye temperature, and rough estimates of the thermal conductivity", "method": {"name": "Christoffel's equation for sound, starting from the crystal as relaxed in r²SCAN", "program": "dft", "run_in": "r²SCAN", "by_quantity": ["Debye temperature, longitudinal speed of sound, transverse speed of sound: r²SCAN, from the elastic constants"], "in_general": "The elastic constants, from strained cells in the ground state's own method, give the speeds and the Debye temperature. Cahill's model gives the conductivity of a glass, and Slack's formula a rough one for the crystal, with no scattering calculated and the anharmonicity guessed from Poisson's ratio. In our test on 51 measured crystals, with r²SCAN's elastic constants, Slack's was typically off by a factor of 2.6, either way. The ground state's own program gives the stresses. Our own scripts fit the elastic constants to them, and apply the published formulas."}, "structure": {"cell": {"a": 5.136, "c": 13.8}, "sites": [["Li", "6a", 0, 0, 0], ["Ta", "6a", 0, 0, 0.2168], ["O", "18b", 0.0471, 0.3437, 0.2856]], "relaxed_in": "r²SCAN", "starting_structure": "a measured one from the Crystallography Open Database"}, "values": {"longitudinal_sound_speed_of_a_polycrystal_in_km/s": 5.88, "shear_sound_speed_of_a_polycrystal_in_km/s": 3.53, "Debye_mean_of_the_sound_speeds_in_km/s": 3.9, "highest_sound_speed_in_any_direction_in_km/s": 6.18, "lowest_sound_speed_in_any_direction_in_km/s": 3.41, "acoustic_impedance_of_a_polycrystal_in_MRayl": 43.8, "Debye_temperature_from_the_elastic_constants_in_K": 530, "least_lattice_thermal_conductivity_at_300_K_by_Cahill's_model_in_W/(m_K)": 1.26, "lattice_thermal_conductivity_at_300_K_by_Slack's_formula_in_W/(m_K)": 19.6}, "notes_on_the_results": {"notes": ["Sound, from the elastic constants by the DFT code's r²SCAN: in a polycrystal 5.88 km/s lengthwise and 3.53 in shear, from a bulk modulus of 134 GPa, a shear modulus of 92.8 GPa and a density of 7.45 g/cm³. Its acoustic impedance is 43.8 MRayl.", "The three waves' speeds in km/s are 5.69, 3.70 and 3.42 along a; 6.18, 3.58 and 3.58 along c. Over all directions they range from 3.41 to 6.18.", "Debye temperature: 530 K, from a mean speed of 3.90 km/s, which is over the single crystal's directions and weights the slowest waves most.", "Cahill's model gives 1.26 W/(m K) at 300 K for the conductivity that its lattice would have as a glass, which is roughly the least that it could have.", "Slack's formula gives 20 W/(m K) at 300 K, for 10 atoms in the primitive cell and a Grüneisen parameter of 1.36, which is only guessed from Poisson's ratio, 0.22. No scattering of phonons was calculated."]}, "run_times": {"this_calculation": ["r²SCAN relaxation in a fixed cell for the elastic constants, 5 runs (10 atoms, 6×6×6 k-mesh): from 20 s (3 steps) to 64 s (6 steps) on 4 vCPUs, summing to 2.7 min."]}}